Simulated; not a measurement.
{"material": "amorphous La₅₇Ta₃₇Ba₆ oxide", "family": "optical oxide films and glasses", "design": {"base": "La", "second": "Ta", "second_percent": 37, "third": "Ba", "third_percent": 6, "fourth": null, "fourth_percent": 0}, "nominal_atomic_percent": {"Ba": 2.11, "La": 20.07, "O": 64.79, "Ta": 13.03}, "method": "The learned potential PET-MAD-S 1.6 cooled 6 melts of about 100 atoms (starting temperature 4100 to 4500 K) at 91 to 98 K/ps, with its pressure corrected to DFT's, to 45% of their starting temperature, and then to 300 K in a few ps. r²SCAN+rVV10 then relaxed each glass's atoms and volume at 0 K. Springs kept the hot anions from pairing. So fast a quench leaves more disorder than a real glass has, and the composition may really crystallise or unmix. VASP then calculated the cells in r²SCAN+rVV10 at one k-point, without spin. A cell counts as relaxed if no force is over 0.15 eV/Å. A learned potential proposes how the ions follow a strain or a field, and directions in which it slides are pinned. That can leave one cell's modulus a fifth too high. The moduli are Voigt's averages, an upper bound. Neighbours are counted within 1.32 times the cation's usual distance to its three nearest anions, and their means are over the cations. The mean bond length averages each kind of bond's median. The formation energy is from the elements' crystals and molecules, whose runs had their own cutoff and k-meshes, with no correction. The electrons' responses are plain r²SCAN's. The spectrum is of independent electrons on a finer mesh, with the empty bands raised by HSE06's shift. Tauc's line is fitted where α is 30,000 to 200,000 per cm, and no gap is given where it ends well below the cells' lowest transitions. The index is at 633 nm, from ε∞ in a finite field, with that spectrum's dispersion.", "check_against_measurements": {"summary": "Against measurements on dense films and bulk glasses of oxides and oxynitrides, this method's mean error, and its root-mean-square error in a change, were: density 1% low and 5% (45 cases); Young's modulus 18% low and 21% (29 cases); index 1% high and 3% (34 cases); dielectric constant κ 3% low and 37% (76 cases); Tauc gap 13% low and 23% (31 cases, and 1 with no value). Over amorphous materials of all sorts, they were 1% high and 2% for 50 bond lengths, and 1% high and 13% for 53 coordination numbers. No formation energy or thermal conductivity was compared.", "properties": {"density": {"bar": "met", "least_change_taken_as_resolved": "12%"}, "Young's modulus": {"bar": "missed, with an error in a change of 21% (23% among films), against a bar of 11% and 64% for predicting no change", "least_change_taken_as_resolved": "26%"}, "refractive index": {"bar": "missed, with an error in a change of 4.1% among films, against a bar of 3.5% and 19% for predicting no change", "least_change_taken_as_resolved": "7%"}, "dielectric constant κ": {"bar": "missed, with an error in a change of 37% (45% among films), against a bar of 15% and 90% for predicting no change", "least_change_taken_as_resolved": "57%"}, "Tauc gap": {"bar": "missed, with an error in a change of 23%, against a bar of 9% and 39% for predicting no change", "least_change_taken_as_resolved": "26%"}, "mean bond length": {"bar": "missed, with an error in a change of 2.7% among films, against a bar of 2% and 22% for predicting no change", "least_change_taken_as_resolved": "4%"}, "mean coordination number": {"bar": "missed, with an error in a change of 13% (15% among films), against a bar of 10% and 69% for predicting no change", "least_change_taken_as_resolved": "17%"}}}, "known_limit": "In the comparison with measurements, five of nine films with much La or Zr had a calculated κ of 1.6 to 1.8 times the measured one, though two of LaLuO₃ had a third too little. So a rise in κ that comes from adding either may not be real.", "density_g_per_cm3": {"mean": 7.044, "standard_error": 0.057, "cells": 5}, "youngs_modulus_gpa": {"mean": 81.662, "standard_error": 2.805, "cells": 5}, "refractive_index": {"mean": 2.062, "standard_error": 0.012, "cells": 3}, "static_dielectric_constant": {"mean": 23.415, "standard_error": 1.488, "cells": 3}, "tauc_gap_ev": {"mean": 5.111, "standard_error": 0.013, "cells": 3}, "mean_coordination": {"mean": 6.714, "standard_error": 0.047, "cells": 5}, "mean_bond_length_angstrom": {"mean": 2.354, "standard_error": 0.006, "cells": 5}, "formation_energy_ev_per_atom": {"mean": -3.508, "standard_error": 0.007, "cells": 5}, "reuss_lower_bound_on_youngs_modulus_gpa": 70.79, "neighbours": {"Ba": {"O": {"number": 8.091, "median_distance_angstrom": 2.751}}, "La": {"O": {"number": 7.374, "median_distance_angstrom": 2.5}}, "O": {"Ba": {"number": 0.276, "median_distance_angstrom": 2.751}, "La": {"number": 2.267, "median_distance_angstrom": 2.5}, "Ta": {"number": 1.106, "median_distance_angstrom": 1.955}}, "Ta": {"O": {"number": 5.477, "median_distance_angstrom": 1.955}}}, "spectrum": {"note": "Near and below the gap it includes the defect states that so fast a quench leaves.", "photon_energy_ev": [4.1, 4.6, 5.1, 5.6, 6.1, 6.6, 7.1, 7.6, 8.1], "epsilon_2": [0.0, 0.0, 0.024, 0.444, 1.635, 3.499, 5.09, 5.053, 4.551]}, "notes_on_the_results": {"remarks": ["Cell 1 gave no relaxation. The relaxation stalled.", "HSE06's highest filled and lowest empty levels at Γ, which may be a defect's, lie 4.97, 4.91, 4.96 eV apart in the cells. It puts the six levels on each side of the gap 1.08 eV further apart, on average, than r²SCAN does.", "Tauc's line is fitted to the cells' mean r²SCAN spectrum of independent electrons, raised by that much, where α is 30,000 to 200,000 cm⁻¹. α first reaches 10,000 cm⁻¹ at 5.30 eV and 100,000 cm⁻¹ at 5.85 eV.", "The cells' own indices are 2.040, 2.081, 2.066, and those cells' mean density is 7.069 g/cm³."]}, "run_times": ["melt and quench on the learned potential PET-MAD-S 1.6 (with VASP's single points, to correct its pressure), 6 runs (97 to 102 atoms): 10,922 to 19,873 s each on 4 vCPUs (AMD EPYC).", "r²SCAN+rVV10 relaxation in VASP, 6 runs (97 to 102 atoms): 1,378 to 14,028 s each on 16 vCPUs (AMD EPYC).", "r²SCAN response to a field in VASP, 3 runs (97 to 102 atoms): 2,974 to 3,980 s each on 16 vCPUs (AMD EPYC).", "r²SCAN+rVV10 force constants in VASP, 3 runs (97 to 102 atoms): 1,301 to 1,485 s each on 16 vCPUs (AMD EPYC).", "r²SCAN+rVV10 elastic constants in VASP, 5 runs (97 to 102 atoms): 941 to 5,375 s each on 16 vCPUs (AMD EPYC).", "HSE06 levels in VASP, 3 runs (97 to 102 atoms): 363 to 513 s each on 16 vCPUs (AMD EPYC).", "r²SCAN optical spectrum in VASP, 3 runs (97 to 102 atoms): 952 to 1,289 s each on 16 vCPUs (AMD EPYC, Intel Xeon)."]}